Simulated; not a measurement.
{"material": "GaN with B on 8.33% of the cation sites, as a (0001) film at -1% biaxial strain", "series": ["GaN with 4 X on cation sites, in a cell of 48 formula units, as a film at -1% strain: the element X changes", "Wurtzites with 4 B on cation sites, in a cell of 48 formula units, as a film at -1% strain: the host changes", "GaN with n B on cation sites, in a cell of 48 formula units, as a film at -1% strain: the number n changes", "GaN with 4 B on cation sites, in a cell of 48 formula units, as a film: the strain changes"], "method": "Plane-wave PAW DFT in our DFT code, with static nuclei, in a neutral periodic cell of 48 formula units, Ga44B4N48. Structures were searched with the learned potential PET-MAD, which also proposed the steps, and relaxed on r²SCAN+rVV10's forces at the k-point (¼, ¼, ¼). Values in r²SCAN, PBEsol and LDA are each relaxed again in that functional, on its own lattice, and HSE06's are single points on the r²SCAN+rVV10 structures. Energies, gaps and charges are taken on four k-points that include Γ, after a search for lower electronic states, which also tries spin in the main method, and in the others if the gap is narrow. A gap is between the last filled and the first empty level there, a defect's included. The smooth cutoff is centred at 570 eV, or 510 eV in HSE06. The film is a bulk cell with no surfaces, whose plane is held at this strain from the same composition's stress-free wurtzite phase (positive is tensile). Its height is free. The cations are in one fixed quasi-random arrangement. Coordinations are Hoppe's effective ones, with their weighted bond lengths. The dopants' and vacancies' sites aren't searched again in the reversed state, so it can differ in energy. Uniform reversal is a climbing elastic band on which the columns of atoms along c are held in step. The atoms are otherwise free. A barrier is its top over the starting state. That top wasn't tested for a second unstable direction, so a lower way may lie beside it. The polarisation is half the charge that a reversal moves along c, by Berry phases. Those phases, and the images' and the reversed state's energies, are at (¼, ¼, ¼). The steepest slope is the field along c at which the band's own path would run downhill throughout. Nothing is relaxed in a field, so it only estimates the intrinsic coercive field. Real films switch by nuclei and moving walls, at lower fields. The free path holds no atoms, and its barrier depends on the cell's size. It was searched with PET-MAD, on which its way between the saddles rests. The other methods have only the saddle that is highest in the main one.", "known_errors": ["The checks against measurements give mean differences, for r²SCAN+rVV10 unless another method is named. Our marks were set beforehand. A value's is in brackets, and changes between compositions or stresses have to be within 50% of their size, with 80% going the right way.", "The polarisation, against the remanent one of AlScN, AlBN, AlYN, AlGdN, GaScN and ZnMgO films: 7% off on 15 values (mark 10%); the changes are 37% off; 6 of 6 go the right way. This met our marks.", "The steepest slope of a uniform reversal's energy against its polarisation, in stress-free cells, against alloy films' coercive fields: 4.0 times as large on 9 values (mark 50%). This missed our marks. In clamped AlScN it's 6 times. Films switch by nuclei and moving walls.", "That slope's relative changes, against those of coercive fields: the changes are 39% off; 12 of 14 go the right way. This met our marks.", "Barriers have no measured values. Other dopants weren't checked, nor the effects of vacancies.", "VASP's r²SCAN+rVV10 differs by 1% on 6 barriers (of 228 meV per formula unit on average).", "In undoped crystals, on 24 barriers (of 409 meV per formula unit on average), the differences from the RPA are 3% for r²SCAN+rVV10, 4% for r²SCAN, 8% for PBEsol, 4% for LDA and 2% for HSE06.", "The free path is searched twice, the second time harder, and the lower sound one is kept. ", "Our DFT code warns that the Berry phases' mesh is coarse, but 2×2×4 k-points changed 7 polarisations by 0.2% at most.", "Another quasi-random arrangement of the dopants changed 12 uniform barriers by 4% on average, and 19 meV per formula unit at most."], "starting_state": {"r²SCAN+rVV10": {"a_A": 3.094, "c_A": 5.119, "c_over_a": 1.654, "mean_u": 0.3747, "least_and_most_buckling_of_a_column_A": [0.58, 0.78], "volume_per_cation_site_A3": 21.21, "by_element": {"Ga": {"coordination": 4.0, "bond_A": 1.929, "bader_charge_e": 1.67}, "B": {"coordination": 3.9, "bond_A": 1.639, "bader_charge_e": 2.21}, "N": {"coordination": 3.7, "bond_A": 1.879, "bader_charge_e": -1.71}}, "mean_stress_in_the_plane_GPa": -5.0}, "gap_eV": {"r²SCAN+rVV10": 2.62, "HSE06": 3.54}}, "uniform_reversal": {"by the layered hexagonal structure": {"motion": "Each buckled layer flattens, and buckles the other way.", "barrier_meV_per_formula_unit": {"r²SCAN+rVV10": 522.4, "r²SCAN": 502.7, "PBEsol": 504.0, "LDA": 536.5, "HSE06": 509.3}, "polarisation_uC_per_cm2": {"r²SCAN+rVV10": 142.2, "r²SCAN": 141.4, "PBEsol": 141.9, "LDA": 144.9}, "steepest_slope_as_a_field_there_and_back_MV_per_cm": {"r²SCAN+rVV10": [41.6, 42.4], "r²SCAN": [40.1, 40.7], "PBEsol": [40.1, 41.2], "LDA": [43.5, 44.4]}, "reversed_state's_energy_meV_per_formula_unit": {"r²SCAN+rVV10": -0.1, "r²SCAN": -0.1, "PBEsol": -0.1, "LDA": -0.1}, "r²SCAN+rVV10": {"anions'_mean_travel_against_the_cations_A": 1.283, "effective_charge_of_an_anion_over_that_travel_e": -2.94, "images": {"charge_switched_uC_per_cm2": [0.0, 4.0, 16.2, 37.4, 66.5, 101.5, 142.4, 187.6, 222.8, 251.9, 271.0, 281.9, 284.4], "energy_meV_per_formula_unit": [0.0, 12.4, 66.7, 180.6, 332.0, 467.6, 523.6, 455.0, 310.3, 152.9, 51.3, 6.5, -0.1], "largest_force_left_eV_per_A": 0.06}}, "top": {"r²SCAN+rVV10": {"a_A": 3.094, "c_A": 5.328, "c_over_a": 1.722, "mean_u": 0.4996, "least_and_most_buckling_of_a_column_A": [-0.02, 0.02], "volume_per_cation_site_A3": 22.08, "by_element": {"Ga": {"coordination": 3.2, "bond_A": 1.846, "bader_charge_e": 1.69}, "B": {"coordination": 3.0, "bond_A": 1.47, "bader_charge_e": 2.29}, "N": {"coordination": 2.7, "bond_A": 1.755, "bader_charge_e": -1.74}}, "mean_stress_in_the_plane_GPa": -18.1}, "gap_eV": {"r²SCAN+rVV10": 2.74, "HSE06": 3.61}}}}, "lowest_free_path_found": {"search": "PET-MAD relaxed 10 paths, towards 1 reversed state. The one that was kept, by its r²SCAN+rVV10 top, began as the route by the layered hexagonal structure, taken by single columns. It has 25 high summits in PET-MAD, of which r²SCAN+rVV10 refined 3.", "barrier_meV_per_formula_unit": {"r²SCAN+rVV10": 121.4, "r²SCAN": 114.0, "PBEsol": 116.4, "LDA": 125.6, "HSE06": 111.9}, "r²SCAN+rVV10": {"barrier_eV_per_cell": 5.83, "barrier_over_the_lowest_uniform_one": 0.23, "columns_at_the_top": {"under a fifth of the way": 9, "on their way": 2, "over four fifths of the way": 13}}, "top": {"r²SCAN+rVV10": {"a_A": 3.094, "c_A": 5.243, "c_over_a": 1.695, "mean_u": 0.5216, "least_and_most_buckling_of_a_column_A": [-0.81, 0.82], "volume_per_cation_site_A3": 21.73, "by_element": {"Ga": {"coordination": 3.9, "bond_A": 1.922, "bader_charge_e": 1.67}, "B": {"coordination": 3.7, "bond_A": 1.595, "bader_charge_e": 2.25}, "N": {"coordination": 3.5, "bond_A": 1.856, "bader_charge_e": -1.72}}, "mean_stress_in_the_plane_GPa": -6.4}, "gap_eV": {"r²SCAN+rVV10": 2.32, "HSE06": 3.22}}}, "changes": {"from": "GaN with B on 8.33% of the cation sites, as a (0001) film at 0% biaxial strain", "the barrier to uniform reversal by the layered hexagonal structure, in meV per formula unit": {"r²SCAN+rVV10": 37.3, "r²SCAN": 32.1, "PBEsol": 34.9, "LDA": 38.7, "HSE06": 32.5, "methods_agree_on_the_sign": "yes"}, "the barrier on the lowest free path found, in meV per formula unit": {"r²SCAN+rVV10": 4.0, "r²SCAN": 3.8, "PBEsol": 5.8, "LDA": 6.4, "HSE06": 4.9, "methods_agree_on_the_sign": "yes"}, "the polarisation that reverses by the layered hexagonal structure, in μC/cm²": {"r²SCAN+rVV10": 3.9, "r²SCAN": 3.8, "PBEsol": 4.0, "LDA": 4.1, "methods_agree_on_the_sign": "yes"}}, "r²SCAN+rVV10_structure_at_the_top_by_the_layered_hexagonal_structure": {"cell_A": [[9.281, 0.0, 0.0], [0.0, 10.717, 0.0], [0.0, 0.0, 10.656]], "fractional_positions": {"Ga": "0.9980 0.9982 0.9717; 0.1627 0.2506 0.9667; 0.9923 0.1699 0.2442; 0.1664 0.4145 0.2283; 0.0120 0.9967 0.4654; 0.1825 0.2465 0.4673; 0.0054 0.1648 0.6888; 0.1861 0.4205 0.6994; 0.9998 0.4993 0.9675; 0.1629 0.7470 0.9898; 0.9905 0.6669 0.2447; 0.1683 0.9192 0.2187; 0.0104 0.5017 0.4733; 0.1826 0.7488 0.4522; 0.0060 0.6702 0.7077; 0.1773 0.9171 0.7190; 0.3333 0.0001 0.9753; 0.5074 0.2517 0.9975; 0.3337 0.1609 0.2085; 0.5021 0.4311 0.2209; 0.4839 0.2503 0.4411; 0.3412 0.1794 0.7347; 0.3372 0.4939 0.9794; 0.5036 0.7480 0.9475; 0.3456 0.6665 0.2034; 0.5068 0.9054 0.2054; 0.4838 0.7491 0.4917; 0.3371 0.6539 0.7374; 0.4982 0.9238 0.7349; 0.6718 0.0026 0.9682; 0.8344 0.2482 0.9290; 0.6711 0.1685 0.2289; 0.8239 0.4276 0.2248; 0.6470 0.0010 0.4695; 0.8297 0.2553 0.4882; 0.6550 0.1782 0.6946; 0.8293 0.4216 0.7001; 0.6667 0.4974 0.9509; 0.8309 0.7468 0.9668; 0.8255 0.9070 0.2534; 0.6423 0.4995 0.4857; 0.8263 0.7460 0.4793; 0.6614 0.6610 0.7130; 0.8309 0.9185 0.6932", "B": "0.3343 0.9948 0.4661; 0.4995 0.4164 0.7244; 0.3335 0.4983 0.4573; 0.6674 0.6676 0.2244", "N": "0.9967 0.9967 0.2473; 0.1693 0.2462 0.2484; 0.9991 0.1720 0.4655; 0.1995 0.4259 0.4768; 0.0054 0.9953 0.6896; 0.1732 0.2506 0.6852; 0.9985 0.1646 0.9673; 0.1652 0.4164 0.9513; 0.9989 0.4953 0.2537; 0.1720 0.7490 0.2345; 0.0017 0.6750 0.4482; 0.1978 0.9241 0.4721; 0.0089 0.5019 0.6867; 0.1774 0.7469 0.7072; 0.9953 0.6630 0.0041; 0.1631 0.9126 0.9652; 0.3385 0.9922 0.1791; 0.5012 0.2543 0.2277; 0.3359 0.1318 0.4565; 0.4679 0.4268 0.4335; 0.3347 0.0119 0.7620; 0.4966 0.2819 0.7099; 0.3338 0.1731 0.9865; 0.5111 0.4186 0.0079; 0.3250 0.4995 0.1874; 0.5291 0.7345 0.2197; 0.3343 0.6345 0.4675; 0.4669 0.9208 0.4652; 0.3648 0.4842 0.7527; 0.4933 0.7553 0.7190; 0.3342 0.6670 0.9740; 0.5067 0.9145 0.9746; 0.6615 0.0020 0.2477; 0.8308 0.2594 0.2021; 0.6567 0.1752 0.4827; 0.8257 0.4258 0.4921; 0.6614 0.0052 0.6899; 0.8362 0.2485 0.7148; 0.6622 0.1670 0.9407; 0.8361 0.4182 0.9326; 0.6674 0.5312 0.2277; 0.8041 0.7362 0.2290; 0.6568 0.6687 0.5126; 0.8282 0.9179 0.4632; 0.6365 0.4841 0.7077; 0.8353 0.7495 0.7167; 0.6690 0.6631 0.9235; 0.8328 0.9137 0.9832"}}, "run_times": ["one route's r²SCAN+rVV10 relaxations and elastic bands in our DFT code, with starts and steps from PET-MAD (96 atoms): 1,866 s on 8 vCPUs (Intel Xeon).", "a search for paths with PET-MAD, and its r²SCAN+rVV10 saddles in our DFT code, 2 runs (96 atoms): 1,764 to 3,676 s each on 16 vCPUs (AMD EPYC, Intel Xeon).", "r²SCAN+rVV10 single points in our DFT code, with a search for lower electronic states and Bader charges (96 atoms): 472 s on 8 vCPUs (AMD EPYC).", "the phases, bands and saddle relaxed again in r²SCAN, in our DFT code, with steps from PET-MAD (96 atoms): 1,023 s on 8 vCPUs (AMD EPYC).", "r²SCAN single points in our DFT code, with a search for lower electronic states (96 atoms): 88 s on 8 vCPUs (AMD EPYC).", "the phases, bands and saddle relaxed again in PBEsol, in our DFT code, with steps from PET-MAD (96 atoms): 399 s on 8 vCPUs (AMD EPYC).", "PBEsol single points in our DFT code, with a search for lower electronic states (96 atoms): 93 s on 8 vCPUs (AMD EPYC).", "the phases, bands and saddle relaxed again in LDA, in our DFT code, with steps from PET-MAD (96 atoms): 979 s on 8 vCPUs (Intel Xeon).", "LDA single points in our DFT code, with a search for lower electronic states (96 atoms): 81 s on 8 vCPUs (Intel Xeon).", "HSE06 single points in our DFT code, with a search for lower electronic states (96 atoms): 747 s on 16 vCPUs (AMD EPYC).", "r²SCAN+rVV10 single points in our DFT code, with a search for lower electronic states and Berry phases (96 atoms): 243 s on 8 vCPUs (Intel Xeon).", "r²SCAN single points in our DFT code, with a search for lower electronic states and Berry phases (96 atoms): 215 s on 8 vCPUs (Intel Xeon).", "PBEsol single points in our DFT code, with a search for lower electronic states and Berry phases (96 atoms): 320 s on 8 vCPUs (Intel Xeon).", "LDA single points in our DFT code, with a search for lower electronic states and Berry phases (96 atoms): 171 s on 8 vCPUs (Intel Xeon)."]}